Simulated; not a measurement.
{"formula": "La2AlRhO6", "space_group": "Fm-3m", "property": "effective masses", "method": {"name": "r²SCAN without spin–orbit coupling or phonons, as the bare bands' conductivity masses, averaged over each edge's carriers at 300 K", "program": "The DFT code and BoltzTraP2 26.3.1", "known_error": "We have no test on the edges of a gap that may lie between d levels, whose masses depend strongly on the functional."}, "notes": ["The distance to the next band is the least at one k-point, among the states within 0.1 eV of the edge.", "The remaining notes are on the crystal's structure and ground state.", "In our tests on compounds of Rh, Ir, Pd, Pt or Au with oxygen or a halogen, the gap in r²SCAN was typically 30 to 50% narrower than HSE06's, which may itself be too wide."], "caution": "Some of these results are doubtful; see the notes after them.", "structure": {"cell": {"a": 7.728}, "sites": [["La", "8c", 0.25, 0.25, 0.25], ["Al", "4a", 0, 0, 0], ["Rh", "4b", 0.5, 0.5, 0.5], ["O", "24e", 0.2415, 0, 0]], "relaxed_in": "r²SCAN", "starting_structure": "a calculated one from the Alexandria database"}, "values": {"electron_mass_mₑ": 0.82, "electron_density_of_states_mass_mₑ": 1.7, "effective_density_of_conduction_states_at_300_K_per_cm3": 5.3e+19, "conduction_bottom_at": "X", "distance_to_the_next_conduction_band_eV": 1.03, "hole_mass_mₑ": 2.1, "hole_density_of_states_mass_mₑ": 11, "effective_density_of_valence_states_at_300_K_per_cm3": 9.1e+20, "valence_top_at": "X", "distance_to_the_next_valence_band_eV": 0.0}, "ground_state": {"method": "r²SCAN", "program": "dft", "energy_above_hull_meV_per_atom": 66, "magnetic_order": "none"}, "notes_on_the_results": {"notes": ["Two bands meet at the valence top, to within 5 meV.", "HSE06 puts the conduction bottom at Γ, so the electrons' masses may differ from these.", "The gap of these bands, 1.83 eV, is well under HSE06's with spin–orbit coupling, 3.20, but HSE06 can overstate the gaps of such compounds, so either may be the nearer."]}, "run_times": {"this_property": ["r²SCAN single point with band energies, 2 runs (10 atoms, 5×5×5 k-mesh): 8 s (bands at 22 k-points) and 11 s (bands at 110 k-points) on 4 vCPUs (AMD EPYC).", "r²SCAN single point with band energies, 3 runs (10 atoms, 5×5×5 k-mesh): from 7 s (bands at 228 k-points) to 10 s (bands at 320 k-points) on 16 vCPUs (AMD EPYC), summing to 26 s.", "BoltzTraP2, band interpolation and Boltzmann transport (10 atoms, 4 bands, 336 irreducible k-points): 7 s on 4 vCPUs (AMD EPYC).", "Together these used 8.7 vCPU-minutes."]}}